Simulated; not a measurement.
{"material": "amorphous C₆₆H₃₄ at 1.743 g/cm³", "nominal_atomic_percent": {"C": 66.0, "H": 34.0}, "how_its_cells_were_made": "Learned potentials (NEPs) cooled 6 melts of about 130 atoms (starting temperature 4000 K) at 35 to 140 K/ps, at the stated density. Of several coolings of each, the amorphous one of lowest energy was annealed by the learned potential PET-MAD. The amorphous ones were 6 from NEP89. VASP, in r²SCAN+rVV10 without spin, then relaxed each glass's atoms at 0 K. Springs hindered gas molecules from forming while it was hot. The density is an input. So fast a quench leaves far more dangling bonds than a real film has, and the composition may really crystallise or unmix.", "remarks": ["Some of these results are doubtful; see the notes after them."], "cell": "Number 1 of 6. One cell's values scatter about the glass's.", "atoms_in_the_cell": {"C": 86, "H": 44}, "structure": {"method": "A learned potential's quench, last relaxed in r²SCAN+rVV10 by our DFT code.", "cubic_cell_side_angstrom": 10.087, "positions_angstrom": {"C": [[9.43, 5.38, 7.79], [0.33, 6.91, 5.3], [3.61, 6.88, 7.27], [1.9, 1.36, 1.61], [2.59, 9.38, 5.26], [6.21, 2.85, 9.97], [2.14, 8.8, 6.4], [0.15, 3.6, 9.22], [4.99, 9.05, 7.21], [7.73, 9.2, 3.33], [4.91, 3.29, 7.95], [5.58, 0.06, 9.76], [8.86, 2.05, 2.15], [4.53, 0.41, 7.49], [1.66, 5.37, 0.71], [5.37, 1.07, 5.01], [6.51, 2.08, 3.12], [8.44, 2.01, 6.41], [6.39, 8.52, 3.36], [6.41, 7.25, 3.8], [9.52, 4.15, 3.18], [6.88, 6.31, 8.88], [3.35, 5.69, 2.46], [5.69, 4.93, 3.96], [2.11, 0.46, 4.56], [0.21, 4.99, 3.95], [0.62, 0.72, 4.45], [9.72, 1.4, 1.23], [5.38, 6.22, 3.72], [3.02, 1.17, 3.77], [0.07, 5.0, 8.94], [0.89, 2.09, 0.89], [7.49, 6.89, 0.03], [8.99, 6.8, 7.49], [5.13, 1.89, 2.84], [2.49, 1.94, 2.65], [1.46, 10.02, 1.61], [1.23, 9.5, 7.35], [6.44, 4.24, 9.98], [6.79, 1.89, 0.77], [7.45, 2.14, 2.08], [4.03, 6.53, 3.3], [8.93, 3.04, 7.29], [5.1, 1.39, 6.45], [9.7, 8.76, 1.84], [4.42, 1.33, 3.88], [4.5, 2.73, 6.72], [8.43, 9.32, 4.73], [0.31, 2.15, 4.21], [2.06, 5.94, 1.95], [3.19, 4.7, 6.32], [1.09, 4.38, 4.89], [8.88, 4.39, 6.98], [4.94, 4.71, 8.08], [1.01, 3.0, 5.05], [6.49, 0.58, 0.62], [9.62, 2.66, 8.44], [5.96, 5.15, 9.02], [3.68, 3.44, 5.91], [9.34, 7.26, 6.06], [5.15, 8.83, 10.08], [7.61, 2.11, 5.4], [4.34, 7.92, 7.98], [9.58, 2.76, 3.23], [7.48, 6.51, 7.68], [2.28, 4.07, 0.22], [0.83, 7.94, 1.78], [8.82, 6.94, 3.25], [7.75, 6.88, 4.33], [8.2, 7.92, 5.38], [4.49, 7.87, 9.33], [2.47, 7.35, 6.57], [6.66, 1.84, 4.55], [9.89, 9.71, 4.59], [3.95, 5.47, 7.26], [10.05, 10.02, 1.1], [8.74, 8.33, 2.65], [0.66, 5.85, 9.93], [1.1, 6.89, 2.59], [0.13, 6.5, 3.76], [2.0, 5.17, 5.71], [1.08, 3.19, 0.14], [5.44, 2.34, 8.89], [1.95, 8.68, 1.06], [1.6, 6.48, 5.9], [5.15, 0.95, 8.76]], "H": [[4.9, 8.83, 6.15], [3.36, 3.05, 4.96], [7.71, 0.1, 2.89], [7.74, 5.9, 4.79], [3.05, 3.67, 0.86], [0.42, 8.83, 4.68], [4.12, 6.99, 9.86], [6.81, 6.84, 0.88], [1.23, 0.49, 7.18], [1.56, 2.56, 5.87], [5.68, 0.01, 4.95], [6.06, 9.01, 7.45], [8.55, 6.26, 2.44], [6.13, 1.48, 6.82], [0.2, 9.14, 7.26], [2.53, 3.03, 2.71], [7.88, 10.04, 5.32], [5.38, 8.54, 1.0], [9.36, 7.49, 8.26], [8.41, 6.37, 0.32], [1.55, 9.3, 8.38], [6.88, 9.96, 1.32], [4.92, 4.17, 3.89], [1.94, 8.62, 10.06], [10.09, 9.76, 0.02], [8.88, 4.56, 2.41], [5.51, 9.01, 2.94], [3.37, 8.84, 4.73], [0.33, 6.87, 10.0], [3.44, 0.47, 7.52], [6.68, 4.57, 4.19], [8.94, 1.05, 6.55], [7.17, 4.6, 0.61], [3.93, 4.88, 2.02], [7.01, 6.04, 6.82], [2.92, 8.38, 1.43], [2.71, 4.23, 9.31], [8.4, 4.67, 6.05], [9.73, 1.61, 8.68], [7.38, 8.05, 6.09], [4.69, 2.09, 1.88], [7.75, 7.93, 9.96], [3.56, 7.46, 3.59], [1.38, 9.8, 2.67]]}}, "density": {"method": "It's an input.", "g_per_cm3": 1.74}, "pressure": {"method": "The static pressure at that density, in r²SCAN+rVV10 by our DFT code.", "known_error": "It was within 1.5 GPa of VASP's in 19 films. It depends on the quench, and isn't a prediction of a deposited film's stress.", "gpa": 2.5}, "thermal_conductivity": {"method": "Calculated by the harmonic theory of Allen and Feldman, in r²SCAN+rVV10 without spin, by our plane-wave PAW DFT code. That relaxed the cell's atoms again at its volume, to 0.003 eV/Å, and found its force constants by perturbation theory, at 500 eV and the k-point (¼, ¼, ¼). They were interpolated to 4×4×4 wavevectors. The long-ranged forces of the Born charges are left out in this cell, where the filled and empty levels at that k-point, which may be a defect's, lie within 0.5 eV, and the levels there are smeared by 0.05 eV. A mode's diffusivity sums its couplings to the others by the heat flux, and we gave that sum's delta function a Gaussian's standard deviation of 2.5 meV, which is four spacings of the lower half of the modes. The modes have Bose–Einstein statistics, and the structure is frozen at every temperature. Anharmonicity, the long free paths of sound waves, any electrons' heat and a film's interfaces are left out.", "known_error": "It failed its check, and can read far too low. For 17 films of silicon nitride, silicon and carbon at room temperature, it gave a median 0.7 of the measured value, and 0.4 to 1.0 for eight in ten. It told them apart no better than one constant does. Hydrogenated silicon came out at a third of the measured value, and a bulk diamond-like carbon at under a tenth. Three carbon films read 0.8 to 1.5 at room temperature, and 0.4 to 0.9 at 100 K.", "cautions": ["Some of these results are doubtful; see the notes after them."], "at_300_k_w_per_m_k": 1.04, "along_x_y_and_z_at_300_k_w_per_m_k": [1.02, 1.21, 0.894], "by_temperature_w_per_m_k": {"100 K": 0.36, "150 K": 0.57, "200 K": 0.755, "250 K": 0.912, "300 K": 1.04, "400 K": 1.24, "500 K": 1.37, "600 K": 1.46}, "notes_on_the_results": {"cautions": ["In this cell, halving or doubling the Gaussian changes the value at 100 K by 11%."]}}, "notes_on_the_results": {"remarks": ["The cells together hold free molecules, which a real film might lose: 1 C3H8."]}, "run_times": ["r²SCAN+rVV10 relaxation, perturbation theory and Allen–Feldman sums in our DFT code (130 atoms): 679 s on 16 vCPUs (AMD EPYC)."]}